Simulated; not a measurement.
{"formula": "Tl3UCl6", "space_group": "P2_1/c", "property": "magnetic ground state among collinear orders", "method": {"name": "r²SCAN+U (U = 1 eV on uranium)", "program": "dft", "known_error": "On oxides and halides of Ce and uranium we have tested it on only two measured magnets, which are too few to give its error."}, "notes": ["The moments are spins alone, and a site's is that within a sphere whose radius is about 0.4 of its atom's shortest bond.", "The values with spin–orbit coupling rest on a further run, with no atom moved and the spins started along c. All the others leave it out. A small change in an actinide's spin doesn't show that the coupling matters little.", "The moments on uranium are the spins alone, without the orbital moment, which opposes the spin and is usually as large or larger. The real moments on uranium, and their order, may be quite different, or they may vanish.", "In our tests on UO₂, CeO₂ and CeF₃, the gap in r²SCAN+U was about 1 to 3 eV too narrow (against the measured gaps in Chen and Kaltsoyannis, J. Phys. Chem. C 126, 11426, 2022; Lukens et al., Chemical Science, 2023; and Itoh et al., Journal of Luminescence, 2009).", "With spin–orbit coupling a gap in r²SCAN+U is usually too narrow, so it needn't be nearer the real one than the gap without."], "caution": "Some of these results are doubtful; see the notes after them.", "values": {"magnetic_order": "ferromagnetic", "kind_of_order_is_decided_in_this_method": false, "net_moment_μB_per_formula_unit": 3.0, "magnetisation_T": 0.1, "site_moments_μB": {"U": 2.71}, "with_spin_orbit": {"sizes_of_spin_moments_μB": {"U": 2.6}, "net_spin_moment_μB_per_formula_unit": 2.9}, "without_it_on_the_same_k_points": {"sizes_of_spin_moments_μB": {"U": 2.71}, "net_spin_moment_μB_per_formula_unit": 3.0}, "list_of_orders": [{"order": "parallel spins", "energy_meV_per_magnetic_atom": 0}, {"order": "spins opposed in all of the U–U pairs at 7.44 Å and all at 7.55 Å", "energy_meV_per_magnetic_atom": 0.1}, {"order": "spins opposed in all of the U–U pairs at 7.44 Å and half at 7.55 Å", "energy_meV_per_magnetic_atom": 0.1}, {"order": "spins opposed in all of the U–U pairs at 7.44 Å and none at 7.55 Å", "energy_meV_per_magnetic_atom": 0.1}]}, "structure": {"cell": {"a": 7.441, "b": 8.348, "c": 12.576, "beta": 121.2}, "sites": [["Tl", "2a", 0, 0, 0], ["Tl", "4e", 0.2013, 0.0804, 0.736], ["U", "2d", 0.5, 0, 0.5], ["Cl", "4e", 0.1426, 0.1631, 0.4547], ["Cl", "4e", 0.2593, 0.7232, 0.4166], ["Cl", "4e", 0.4119, 0.0697, 0.2623]], "relaxed_in": "r²SCAN+U (U = 1 eV on uranium)", "starting_structure": "a calculated one from the Alexandria database"}, "ground_state": {"method": "r²SCAN+U", "program": "dft", "energy_above_hull_meV_per_atom": 31}, "notes_on_the_results": {"notes": ["By their coarse meshes of k-points, the list's energies can be several meV off.", "The magnetic order is undecided, since the lowest states are too close to rank with confidence. One of them has opposed spins and no net moment, and the values are for another. The spins lie 7.4 Å or more apart and hardly couple, so they would be paramagnetic at all but the lowest temperatures.", "This is the lowest state found from seven collinear starts. The list's distances and energies, per U, are from rougher runs with fewer k-points, on the structure relaxed from parallel spins. With the full k-points, and relaxed only where that promised a gain, the best other state (spins opposed in none of the pairs at 7.44 Å and all at 7.55 Å) lies 0.1 meV per U higher. In the rougher runs, an opposed order at +0.1 meV per U has a gap in r²SCAN+U that is 0.05 eV wider than parallel spins'. The list leaves out further states, from +0.1 up.", "The electrons with a U may settle in several states, and this is the lowest that a search found in this cell."]}}